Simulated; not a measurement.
{"formula": "C18H38FeN14Ni", "space_group": "P-1", "property": "Bader charges", "method": {"name": "r²SCAN+rVV10, with Bader's analysis of the density", "program": "our DFT code", "known_error": "In our tests on over 100 crystals, our DFT code's and VASP's mean charges of an element differed by 0.01 e in the median, and by about 0.3 e at most, in perchlorates, where our DFT code's match a calculation with all the electrons."}, "notes": ["Sites are numbered by element in the order of the structure's list, and are given only where an element's atoms differ by 0.05 e or more.", "A Bader charge is not an oxidation state: in a salt it's usually smaller, and in an alloy it also counts how the atoms share the space.", "Our own script averages the atoms' charges, and gives any maximum of the density on a bond between two like atoms of a non-metal or metalloid to those atoms.", "The remaining notes are on the crystal's structure and ground state.", "Without a U, the gap in r²SCAN+rVV10 of a compound with moments on an open d shell can be several times too narrow.", "r²SCAN+rVV10 can choose the wrong magnetic order, or give one to a crystal that really has none."], "caution": "The crystal's structure or ground state is in some doubt; see the notes after the results.", "structure": {"cell": {"a": 8.593, "b": 8.748, "c": 9.27, "alpha": 91.85, "beta": 100.11, "gamma": 119.96}, "sites": [["Ni", "1a", 0, 0, 0], ["Fe", "1g", 0, 0.5, 0.5], ["C", "2i", 0.1289, 0.4341, 0.6446], ["C", "2i", 0.1567, 0.7402, 0.5824], ["C", "2i", 0.1553, 0.5198, 0.3731], ["C", "2i", 0.159, 0.7733, 0.0361], ["C", "2i", 0.225, 0.1267, 0.3162], ["C", "2i", 0.2576, 0.906, 0.1778], ["C", "2i", 0.3827, 0.1691, 0.957], ["C", "2i", 0.3898, 0.2142, 0.1184], ["C", "2i", 0.4092, 0.2214, 0.4278], ["N", "2i", 0.0281, 0.2566, 0.011], ["N", "2i", 0.1932, 0.0874, 0.867], ["N", "2i", 0.2097, 0.3917, 0.7338], ["N", "2i", 0.2379, 0.0656, 0.1708], ["N", "2i", 0.2535, 0.8898, 0.6355], ["N", "2i", 0.2501, 0.5288, 0.2926], ["N", "2i", 0.3835, 0.2368, 0.5803], ["H", "2i", 0.0919, 0.3382, 0.1102], ["H", "2i", 0.1031, 0.3252, 0.9368], ["H", "2i", 0.1256, 0.0098, 0.3581], ["H", "2i", 0.158, 0.651, 0.0598], ["H", "2i", 0.1736, -0.0082, 0.7879], ["H", "2i", 0.1831, 0.1832, 0.8125], ["H", "2i", 0.1725, 0.2172, 0.3009], ["H", "2i", 0.1948, 0.8381, 0.2669], ["H", "2i", 0.2288, 0.8189, 0.9451], ["H", "2i", 0.3019, 0.289, 0.5932], ["H", "2i", 0.3285, 0.1097, 0.6137], ["H", "2i", 0.3749, 0.3304, 0.1333], ["H", "2i", 0.4032, 0.9456, 0.2074], ["H", "2i", 0.4311, 0.0763, 0.9459], ["H", "2i", 0.4782, 0.2912, 0.9177], ["H", "2i", 0.4821, 0.1489, 0.4277], ["H", "2i", 0.4994, 0.3552, 0.4041], ["H", "2i", 0.5142, 0.3226, 0.6486], ["H", "2i", 0.4753, 0.7509, 0.815]], "relaxed_in": "r²SCAN+rVV10", "starting_structure": "a measured one from the Crystallography Open Database"}, "values": {"mean_charges_e": {"Ni": 1.14, "Fe": 1.04, "C": 0.49, "N": -1.31, "H": 0.2}, "charges_of_unlike_sites_e": {"C1": 0.83, "C2": 0.84, "C3": 0.83, "C4": 0.34, "C5": 0.33, "C6": 0.29, "C7": 0.34, "C8": 0.31, "C9": 0.3, "N1": -1.14, "N2": -1.16, "N3": -1.55, "N4": -1.06, "N5": -1.56, "N6": -1.54, "N7": -1.19, "H1": 0.43, "H2": 0.41, "H3": 0.03, "H4": 0.04, "H5": 0.43, "H6": 0.45, "H7": 0.06, "H8": 0.05, "H9": 0.02, "H10": 0.47, "H11": 0.52, "H12": 0.04, "H13": 0.04, "H14": 0.01, "H15": 0.03, "H16": 0.08, "H17": 0.06, "H18": 0.51, "H19": 0.05}, "mean_basin_volumes_Å3": {"Ni": 9.4, "Fe": 7.8, "C": 8.5, "N": 15.7, "H": 5.0}}, "ground_state": {"method": "r²SCAN+rVV10", "program": "our DFT code", "energy_above_hull_meV_per_atom": 139, "magnetic_order": "ferromagnetic", "kind_of_order_is_decided_in_this_method": false}, "notes_on_the_results": {"notes": ["The remaining notes are on the crystal's structure and ground state.", "The magnetic order is undecided, since the lowest states are too close to rank with confidence. The spins lie 8.6 Å or more apart and hardly couple, so they would be paramagnetic at all but the lowest temperatures.", "The gap depends on the order: in r²SCAN+rVV10 and on the same k-points, another state, with opposed spins and no net moment, has a gap that is 0.05 eV wider."]}, "run_times": {"this_property": ["Our DFT code, r²SCAN+rVV10 single point with Bader charges (72 atoms, 80 k-points, spin-polarised): 2.5 min on 16 vCPUs (AMD EPYC)."]}}